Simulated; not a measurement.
{"formula": "Sr2Ni3RhSn4", "space_group": "P-4m2", "property": "relaxed structure and formation energy", "method": {"name": "r²SCAN", "program": "dft", "known_error": "On alloys and other crystals with few anions or none in our tests, it missed measured formation enthalpies by 0.05 eV per atom and volumes by 1.5% on average. Its competing phases and elements may have used any of our builds. Put on one zero, their energies agreed within 0.13 meV per atom in nine of ten, but about one magnetic run in fifty ended in another state."}, "notes": ["A learned potential took the relaxation's first steps, and DFT finished it. No distortion of lower symmetry was looked for, except any that an order of spins or orbitals brings, so the crystal may be unstable against one.", "The values with spin–orbit coupling rest on a further run, with no atom moved. All the others leave it out.", "The hull is built from a list of measured and predicted phases of these elements, in the same method. Most of those were relaxed by a learned potential and then loosely by DFT, which in a few left the potential's cell as it was.", "In our tests the cohesive energies of 22 transition metals missed by 0.4 eV per atom on average, and a compound carries its elements' errors in proportion.", "The states at the Fermi level are averaged over about 0.1 eV.", "A label such as Ni1 counts that element's sites, in the structure's order.", "Our list of phases has no other structure of this formula, so none was compared.", "r²SCAN puts grey tin, the reference for Sn, about 0.1 eV per atom too far below white tin, the metal (against the real difference in Mehl et al., arXiv:2010.07168). So a metal's formation energy can be about 0.1 eV too high for each Sn atom, as our fit to measured intermetallics also finds, with a wide scatter. That changes its energy above the hull only where elemental Sn is a competing phase."], "values": {"formation_energy_eV_per_atom": -0.463, "energy_above_hull_meV_per_atom": 31, "cohesive_energy_eV_per_atom": 4.07, "band_gap_eV": 0.0, "states_at_fermi_level_per_eV_per_atom": 0.64, "unenhanced_sommerfeld_coefficient_mJ_per_K2_per_mol_of_atoms": 1.51, "density_g_per_cm3": 7.33, "volume_Å3_per_atom": 21.05, "magnetic_order": "none", "formation_energy_with_spin_orbit_eV_per_atom": -0.462, "band_gap_with_spin_orbit_eV": 0.0, "states_at_fermi_level_with_spin_orbit_per_eV_per_atom": 0.64, "dimensions_of_bonding": 3, "is_polar": false, "nearest_neighbours_Å": {"Ni–Sn": 2.59, "Rh–Sn": 2.61, "Sr–Sn": 3.4}, "neighbours": {"Sr": "8 Sn (4 at 3.40 and 4 at 3.48 Å), 6 Ni (2 at 3.42 and 4 at 3.44 Å) and 2 Rh at 3.42 Å [1 more Sn at 3.92 Å]", "Ni1": "4 Sn at 2.61 Å, 4 Rh at 3.17 Å and 4 Sr at 3.42 Å", "Ni2": "5 Sn (1 at 2.59 and 4 at 2.60 Å) and 4 Sr at 3.44 Å", "Rh": "4 Sn at 2.61 Å, 4 Ni at 3.17 Å and 4 Sr at 3.42 Å", "Sn1 and Sn2": "4 Ni at 2.60 Å, 4 Sn at 3.17 Å and 4 Sr at 3.48 Å [distorted cuboctahedron]", "Sn3": "3 Ni (1 at 2.59 and 2 at 2.61 Å), 2 Rh at 2.61 Å and 4 Sr at 3.40 Å [1 more Sr at 3.92 Å]"}, "lowest_mixture_of_other_formulas": [{"formula": "SrNiRhSn2", "space_group": "P4/nmm", "share_of_atoms": 0.5, "formation_energy_eV_per_atom": -0.561, "structure_is_from": "OQMD"}, {"formula": "Ni3Sn2", "space_group": "Pnma", "share_of_atoms": 0.25, "formation_energy_eV_per_atom": -0.215, "structure_is_from": "the Materials Project"}, {"formula": "SrSn", "space_group": "Cmcm", "share_of_atoms": 0.2, "formation_energy_eV_per_atom": -0.795, "structure_is_from": "the Materials Project"}, {"formula": "Ni", "share_of_atoms": 0.05}], "energy_above_that_mixture_meV_per_atom": 31}, "structure": {"cell": {"a": 4.478, "c": 10.494}, "sites": [["Sr", "2g", 0, 0.5, 0.2461], ["Ni", "1a", 0, 0, 0], ["Ni", "2g", 0, 0.5, 0.6265], ["Rh", "1b", 0.5, 0.5, 0], ["Sn", "1c", 0.5, 0.5, 0.5], ["Sn", "1d", 0, 0, 0.5], ["Sn", "2g", 0, 0.5, 0.873]], "relaxed_in": "r²SCAN", "before_relaxation": {"source": "a calculated one from the Alexandria database", "space_group": "P-4m2", "cell": {"a": 4.493, "c": 10.711}, "sites": [["Sr", "2g", 0, 0.5, 0.2472], ["Ni", "1a", 0, 0, 0], ["Ni", "2g", 0, 0.5, 0.6284], ["Rh", "1b", 0.5, 0.5, 0], ["Sn", "1c", 0.5, 0.5, 0.5], ["Sn", "1d", 0, 0, 0.5], ["Sn", "2g", 0, 0.5, 0.8718]]}}, "notes_on_the_results": {"notes": ["The formation energy is relative to fcc Sr (ferromagnetic in r²SCAN, unlike the real metal; the moments lower that metal by about 8 meV per Sr atom), ferromagnetic fcc Ni, fcc Rh and grey Sn.", "No lower state came from starting with parallel or opposed spins."]}, "run_times": {"relaxation_and_ground_state": ["The learned potential PET-OMat, first guess at the structure, which DFT may not use (10 atoms): 11 s on 4 vCPUs (AMD EPYC).", "r²SCAN single point, 8 runs: from 17 s (10 atoms, 144 k-points, light settings) to 1.9 min (20 atoms, 72 k-points, spin-polarised, light settings) on 4 vCPUs, summing to 6.3 min.", "r²SCAN single point (20 atoms, 72 k-points, spin-polarised, light settings): 29 s on 16 vCPUs (AMD EPYC).", "r²SCAN relaxation (10 atoms, 192 k-points, 5 steps): 14 s on 16 vCPUs (AMD EPYC).", "r²SCAN single point with band energies (10 atoms, 216 k-points, bands at 121 k-points): 11 s on 16 vCPUs (AMD EPYC).", "r²SCAN single point with density of states (10 atoms, 147 k-points, 1,176-point k-mesh for the density of states): 10 s on 16 vCPUs (AMD EPYC).", "r²SCAN+SOC single point with density of states (10 atoms, 147 k-points, 1,176-point k-mesh for the density of states): 51 s on 16 vCPUs (AMD EPYC).", "Together these used 57 vCPU-minutes."]}}